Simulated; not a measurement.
{"material": "ScSe on GaN(0001)", "family": "contacts to nitride semiconductors", "design": {"semiconductor": "GaN", "face": "(0001)", "contact": "ScSe"}, "name": "ScSe on GaN(0001)", "semiconductor": "GaN", "semiconductor_face": "(0001)", "contact": "ScSe", "contact_structure": "relaxed from COD 1537916", "contact_space_group": "Fm-3m", "spin": "none, so any magnetic order is left out", "terminating_element": null, "segregated_element": null, "method": "Periodic cells of alternating semiconductor and contact, each with two interfaces and its own orientation of the contact, which takes the strain. The learned potential PET-MAD chose each cell's endings and arrangement. Our DFT code then relaxed all but the semiconductor's middle in r²SCAN (PAW, 480 eV). A barrier joins r²SCAN's Fermi level to the bulk's HSE06 band edges through the electrostatic potential in that middle, with spin–orbit coupling in the valence edge. It is the named face's, and the interface energy is the mean of that face's and the opposite one's. The interface energy is against the bulk semiconductor and the strained contact, whose strain energy is the learned potential's, at the chemical potentials given, which are in the middle of any range that is left free, and against the pure element for any added atoms. That with no reservoir has each cell at the potentials that favour it least, of those that the two crystals allow. A relaxation has settled once its forces are under 0.12 eV/Å and the next step promises under 0.03 eV, or once they are under 0.35 eV/Å and two steps have gained under 0.03 eV.", "check_against_measurements": {"summary": "This method failed its comparison with measurements on such contacts. Against published electron barriers of 13 contacts on GaN and AlN, it was 1.16 eV off (root mean square), though studies of n-type and p-type layers differ by more than that among themselves. Within one study, the difference between two contacts was 1.00 eV off, which is worse than the 0.42 eV of predicting none. AlGaN₂, BN, most compounds and interface energies are unchecked. That comparison came before the search was made to favour stoichiometric faces, and a rerun of most of its cases was still worse than predicting none. The calculated gaps of GaN and AlN are 3.15 and 5.61 eV, against a measured 3.43 (Liu et al., MRS Proceedings) and 6.02 (Physical Review B 82, 075208, 2010). So these values are this method's, and aren't known to be a real contact's.", "properties": {}}, "notes": ["on this polar face the barrier is rough, as the potential's slope in the semiconductor's middle is followed in a straight line to the face", "every interface is clean and at 0 K; the search lets the outer 3 to 4 Å of each crystal mix, which for a reactive metal can take up most or all of the contact, as that may be only 11 Å thick", "the search is short and can miss the lowest arrangement, and the barriers have no image lowering or band bending", "the k-mesh is shifted to leave out the zone's centre, so states at a band's very edge aren't sampled; a negative barrier means that the Fermi level lies in the band, and its size is rough", "VASP supplied the band edges' small steps from the k-mesh to the true extrema, and the spin–orbit shift", "in choosing the cells, any more or less N than a stoichiometric face has was priced at whichever end of the semiconductor's range of chemical potentials favours it least", "the search could add or remove outer atoms, so the element that meets the contact needn't be the one that usually ends this face"], "caution": "Some of these results are doubtful; see the notes after them.", "electron_barrier_eV": 0.82, "hole_barrier_eV": 2.33, "hse06_band_gap_eV": 3.15, "interface_energy_J_per_m2": -0.22, "interface_energy_with_no_reservoir_J_per_m2": 0.97, "values_are": "means over the cells", "cells_without_a_result": 0, "barrier_standard_error_eV": 0.19, "barrier_standard_error_is": "from the 0.27 eV by which such a contact's cells usually scatter", "chemical_potentials_against_the_elements_eV": {"Ga": -0.65, "N": -0.65, "Sc": -1.82, "Se": -1.82}, "cells": [{"contact_face": "(100)", "contact_strains_percent": [1.1, -2.7], "area_angstrom2": 44.0, "formula": "Ga42N45Sc19Se18", "electron_barrier_eV": 0.79, "hole_barrier_eV": 2.36, "interface_energy_J_per_m2": -0.15, "rough_electron_barrier_at_the_opposite_face_eV": -0.02, "k_mesh": [6, 4, 1], "largest_force_eV_per_angstrom": 0.226, "relaxation_settled": false, "thickest_mixed_layer_angstrom": 0.7, "contact_atoms": 37, "contact_atoms_over_3.6_angstrom_from_the_semiconductors": 24, "structure_from_the_learned_potential": {"lattice_angstrom": [[0.0, 5.523, 0.0], [-7.971, -2.761, 0.0], [1.483, -1.681, 40.261]], "species": ["Sc", "Sc", "Sc", "Se", "Se", "Se", "Se", "Se", "Se", "Sc", "Sc", "Sc", "N", "N", "N", "N", "N", "Sc", "Ga", "Ga", "Ga", "Ga", "N", "N", "N", "N", "N", "Ga", "Ga", "Ga", "Ga", "Ga", "N", "N", "N", "N", "N", "Ga", "Ga", "Ga", "Ga", "Ga", "N", "N", "N", "N", "N", "Ga", "Ga", "Ga", "Ga", "Ga", "N", "N", "N", "N", "N", "Ga", "Ga", "Ga", "Ga", "Ga", "N", "N", "N", "N", "N", "Ga", "Ga", "Ga", "Ga", "Ga", "N", "N", "N", "N", "N", "Ga", "Ga", "Ga", "Ga", "Ga", "Ga", "N", "N", "N", "N", "N", "Ga", "Ga", "Ga", "Ga", "Ga", "Ga", "N", "N", "N", "N", "Ga", "N", "Sc", "Sc", "Sc", "Se", "Se", "Se", "Sc", "Sc", "Sc", "Se", "Se", "Se", "Sc", "Sc", "Sc", "Se", "Se", "Se", "Sc", "Sc", "Sc", "Se", "Se", "Se"], "cartesian_positions_angstrom": [[-6.235, -1.43, -16.317], [-3.585, 1.339, -16.317], [-0.925, 4.087, -16.301], [-3.58, 4.093, -16.288], [-0.925, 1.324, -16.271], [-6.243, 1.33, -16.261], [-3.6, 1.277, -13.623], [-6.229, -1.437, -13.596], [-0.922, 4.035, -13.568], [-6.231, 1.242, -12.563], [-0.931, 1.216, -12.485], [-3.664, 3.852, -12.407], [-1.606, 2.462, -10.896], [-7.852, -2.64, -10.869], [-3.236, -0.213, -10.843], [-4.749, 2.766, -10.839], [-6.381, 0.187, -10.72], [-1.484, 4.454, -10.165], [-3.216, 1.667, -10.154], [-7.879, -0.883, -10.02], [-4.86, -0.889, -10.028], [-6.338, 1.995, -9.963], [-3.196, 1.811, -8.186], [-7.957, -0.908, -8.107], [-4.8, -0.918, -8.113], [-6.372, 1.877, -8.072], [-1.58, 4.587, -8.09], [-3.176, -0.01, -7.469], [-1.612, 2.747, -7.464], [-4.75, 2.762, -7.451], [-0.015, 0.008, -7.424], [-6.374, 0.018, -7.432], [-6.377, 0.006, -5.506], [-3.192, 0.0, -5.526], [-4.771, 2.763, -5.518], [0.002, 0.006, -5.498], [-1.6, 2.751, -5.524], [-0.002, 1.846, -4.857], [-4.779, -0.918, -4.861], [-6.371, 1.848, -4.859], [-1.598, 4.598, -4.868], [-3.186, 1.834, -4.859], [0.0, 1.841, -2.917], [-4.783, -0.92, -2.917], [-6.377, 1.841, -2.917], [-1.594, 4.602, -2.917], [-3.188, 1.841, -2.917], [-6.377, 0.0, -2.277], [-3.188, 0.0, -2.277], [-4.783, 2.761, -2.277], [0.0, 0.0, -2.277], [-1.594, 2.761, -2.277], [-6.377, 0.0, -0.32], [-3.188, 0.0, -0.32], [-4.783, 2.761, -0.32], [0.0, 0.0, -0.32], [-1.594, 2.761, -0.32], [0.0, 1.841, 0.32], [-4.783, -0.92, 0.32], [-6.377, 1.841, 0.32], [-1.594, 4.602, 0.32], [-3.188, 1.841, 0.32], [0.0, 1.841, 2.277], [-4.783, -0.92, 2.277], [-6.377, 1.841, 2.277], [-1.594, 4.602, 2.277], [-3.188, 1.841, 2.277], [-6.377, 0.0, 2.917], [-3.188, 0.0, 2.917], [-4.783, 2.761, 2.917], [0.0, 0.0, 2.917], [-1.594, 2.761, 2.917], [-6.375, -0.0, 4.894], [-3.194, -0.0, 4.893], [-4.785, 2.762, 4.921], [-0.002, -0.003, 4.889], [-1.594, 2.758, 4.888], [0.002, 1.838, 5.49], [-4.784, -0.906, 5.492], [-6.393, 1.834, 5.485], [-1.598, 4.6, 5.488], [-3.174, 1.834, 5.484], [-4.785, 2.75, 7.875], [-1.602, 4.604, 7.45], [0.004, 1.842, 7.454], [-4.785, -0.916, 7.528], [-3.179, 1.832, 7.51], [-6.391, 1.831, 7.512], [-3.163, -0.017, 8.116], [-6.406, -0.017, 8.119], [-1.563, 2.78, 8.08], [-0.037, 0.016, 8.083], [-3.11, 1.834, 10.624], [-6.464, 1.832, 10.635], [-1.566, 2.761, 10.016], [-0.039, -0.008, 10.019], [-3.188, 0.006, 10.105], [-6.384, 0.005, 10.11], [-4.786, -0.831, 10.715], [-4.786, 2.754, 10.722], [-0.008, 1.77, 11.039], [-1.601, 4.533, 11.052], [-4.775, 2.628, 13.08], [-2.09, 2.387, 12.957], [-7.458, 2.396, 12.961], [-4.737, -0.235, 13.101], [-7.444, 2.382, 15.828], [-2.086, 2.381, 15.825], [-4.767, -0.373, 15.87], [-4.766, 2.399, 15.76], [-7.422, -0.376, 15.723], [-2.111, -0.377, 15.726], [-4.761, 2.398, 18.486], [-2.098, -0.368, 18.464], [-7.424, -0.368, 18.466], [-2.107, 2.393, 18.506], [-7.418, 2.392, 18.51], [-4.763, -0.363, 18.536], [-4.759, -0.354, 21.25], [-2.099, 2.4, 21.226], [-7.416, 2.401, 21.234], [-2.104, -0.361, 21.223], [-7.416, -0.361, 21.232], [-4.76, 2.405, 21.23]]}, "structure_relaxed_in_r2scan": {"lattice_angstrom": [[0.0, 5.523, 0.0], [-7.971, -2.761, 0.0], [2.136, -1.703, 40.393]], "species": ["Sc", "Sc", "Sc", "Se", "Se", "Se", "Se", "Se", "Se", "Sc", "Sc", "Sc", "N", "N", "N", "N", "N", "Sc", "Ga", "Ga", "Ga", "Ga", "N", "N", "N", "N", "N", "Ga", "Ga", "Ga", "Ga", "Ga", "N", "N", "N", "N", "N", "Ga", "Ga", "Ga", "Ga", "Ga", "N", "N", "N", "N", "N", "Ga", "Ga", "Ga", "Ga", "Ga", "N", "N", "N", "N", "N", "Ga", "Ga", "Ga", "Ga", "Ga", "N", "N", "N", "N", "N", "Ga", "Ga", "Ga", "Ga", "Ga", "N", "N", "N", "N", "N", "Ga", "Ga", "Ga", "Ga", "Ga", "Ga", "N", "N", "N", "N", "N", "Ga", "Ga", "Ga", "Ga", "Ga", "Ga", "N", "N", "N", "N", "Ga", "N", "Sc", "Sc", "Sc", "Se", "Se", "Se", "Sc", "Sc", "Sc", "Se", "Se", "Se", "Sc", "Sc", "Sc", "Se", "Se", "Se", "Sc", "Sc", "Sc", "Se", "Se", "Se"], "cartesian_positions_angstrom": [[-6.248, -1.513, -16.296], [-3.599, 1.244, -16.292], [-0.939, 4.005, -16.285], [-3.595, 4.002, -16.241], [-0.938, 1.243, -16.238], [-6.255, 1.248, -16.209], [-3.611, 1.186, -13.577], [-6.253, -1.575, -13.557], [-0.948, 3.958, -13.534], [-6.252, 1.015, -12.671], [-0.956, 1.142, -12.492], [-3.668, 3.792, -12.431], [-1.612, 2.454, -10.878], [-7.886, -2.64, -10.819], [-3.232, -0.214, -10.794], [-4.724, 2.779, -10.786], [-6.382, 0.156, -10.726], [-1.5, 4.437, -10.168], [-3.213, 1.663, -10.145], [-7.898, -0.888, -10.025], [-4.855, -0.904, -10.031], [-6.34, 1.982, -10.031], [-3.194, 1.807, -8.152], [-7.96, -0.908, -8.09], [-4.802, -0.92, -8.094], [-6.374, 1.869, -8.097], [-1.582, 4.581, -8.073], [-3.179, -0.018, -7.469], [-1.612, 2.741, -7.46], [-4.762, 2.755, -7.466], [-0.007, 0.002, -7.443], [-6.376, 0.021, -7.444], [-6.377, 0.006, -5.504], [-3.191, -0.004, -5.514], [-4.776, 2.76, -5.516], [0.002, 0.002, -5.5], [-1.6, 2.749, -5.511], [-0.001, 1.842, -4.863], [-4.781, -0.922, -4.867], [-6.373, 1.846, -4.863], [-1.597, 4.596, -4.872], [-3.19, 1.833, -4.863], [0.0, 1.841, -2.917], [-4.783, -0.92, -2.917], [-6.377, 1.841, -2.917], [-1.594, 4.602, -2.917], [-3.188, 1.841, -2.917], [-6.377, 0.0, -2.277], [-3.188, 0.0, -2.277], [-4.783, 2.761, -2.277], [0.0, 0.0, -2.277], [-1.594, 2.761, -2.277], [-6.377, 0.0, -0.32], [-3.188, 0.0, -0.32], [-4.783, 2.761, -0.32], [0.0, 0.0, -0.32], [-1.594, 2.761, -0.32], [0.0, 1.841, 0.32], [-4.783, -0.92, 0.32], [-6.377, 1.841, 0.32], [-1.594, 4.602, 0.32], [-3.188, 1.841, 0.32], [0.0, 1.841, 2.277], [-4.783, -0.92, 2.277], [-6.377, 1.841, 2.277], [-1.594, 4.602, 2.277], [-3.188, 1.841, 2.277], [-6.377, 0.0, 2.917], [-3.188, 0.0, 2.917], [-4.783, 2.761, 2.917], [0.0, 0.0, 2.917], [-1.594, 2.761, 2.917], [-6.396, -0.004, 4.869], [-3.201, -0.005, 4.863], [-4.8, 2.756, 4.873], [-0.013, -0.003, 4.867], [-1.603, 2.752, 4.863], [-0.016, 1.832, 5.522], [-4.8, -0.919, 5.502], [-6.401, 1.833, 5.516], [-1.608, 4.591, 5.502], [-3.198, 1.838, 5.504], [-4.809, 2.756, 8.05], [-1.618, 4.582, 7.438], [-0.023, 1.822, 7.48], [-4.807, -0.915, 7.453], [-3.204, 1.841, 7.449], [-6.421, 1.824, 7.476], [-3.19, -0.003, 8.079], [-6.407, -0.019, 8.11], [-1.616, 2.759, 8.133], [-0.063, -0.019, 8.135], [-3.238, 1.818, 10.752], [-6.411, 1.85, 10.6], [-1.607, 2.714, 10.056], [-0.088, -0.089, 10.082], [-3.185, -0.007, 10.003], [-6.363, 0.0, 10.113], [-4.754, -0.906, 10.578], [-4.839, 2.788, 9.996], [-0.009, 1.758, 10.983], [-1.712, 4.478, 11.081], [-4.033, 2.31, 13.295], [-1.325, 2.474, 13.24], [-6.753, 2.496, 12.988], [-3.984, -0.47, 13.038], [-6.753, 2.274, 15.72], [-1.376, 2.346, 15.793], [-4.077, -0.479, 15.726], [-4.071, 2.278, 15.943], [-6.711, -0.473, 15.907], [-1.423, -0.43, 15.939], [-4.102, 2.28, 18.677], [-1.435, -0.454, 18.689], [-6.76, -0.475, 18.662], [-1.443, 2.305, 18.624], [-6.756, 2.288, 18.585], [-4.097, -0.478, 18.619], [-4.114, -0.468, 21.416], [-1.456, 2.292, 21.386], [-6.773, 2.298, 21.372], [-1.46, -0.468, 21.391], [-6.769, -0.465, 21.384], [-4.118, 2.295, 21.379]]}}, {"contact_face": "(111)", "contact_strains_percent": [-4.6, -4.6], "area_angstrom2": 35.2, "formula": "Ga32N35Sc15Se12", "electron_barrier_eV": 0.85, "hole_barrier_eV": 2.3, "interface_energy_J_per_m2": -0.29, "rough_electron_barrier_at_the_opposite_face_eV": 0.39, "k_mesh": [6, 6, 1], "largest_force_eV_per_angstrom": 0.065, "relaxation_settled": true, "thickest_mixed_layer_angstrom": 0.5, "contact_atoms": 27, "contact_atoms_over_3.6_angstrom_from_the_semiconductors": 15, "structure_from_the_learned_potential": {"lattice_angstrom": [[6.377, 0.0, 0.0], [-3.188, 5.523, 0.0], [-2.145, -0.469, 37.16]], "species": ["Se", "Se", "Se", "Sc", "Sc", "N", "N", "N", "N", "Sc", "Ga", "Ga", "Ga", "N", "N", "N", "N", "Ga", "Ga", "Ga", "Ga", "N", "N", "N", "N", "Ga", "Ga", "Ga", "Ga", "N", "N", "N", "N", "Ga", "Ga", "Ga", "Ga", "N", "N", "N", "N", "Ga", "Ga", "Ga", "Ga", "N", "N", "N", "N", "Ga", "Ga", "Ga", "Ga", "N", "N", "N", "N", "Ga", "Ga", "Ga", "Ga", "Ga", "Ga", "N", "N", "N", "N", "Ga", "Ga", "Sc", "Ga", "N", "N", "N", "Sc", "Sc", "Se", "Se", "Se", "Sc", "Sc", "Sc", "Se", "Se", "Se", "Sc", "Sc", "Sc", "Se", "Se", "Se", "Sc", "Sc", "Sc"], "cartesian_positions_angstrom": [[4.24, 1.87, -14.145], [-2.189, 5.508, -14.148], [1.063, 3.647, -14.14], [3.161, -0.002, -12.727], [3.189, 3.681, -12.103], [3.172, 5.362, -10.847], [4.658, 2.862, -10.847], [1.747, 2.822, -10.846], [3.191, 0.001, -10.681], [0.004, 1.841, -10.33], [-1.593, 4.615, -9.997], [1.586, 4.596, -10.0], [3.205, 1.836, -9.998], [0.003, 1.842, -8.168], [1.593, 4.6, -8.088], [-1.592, 4.608, -8.085], [3.196, 1.841, -8.086], [1.576, 2.747, -7.457], [-1.568, 2.753, -7.456], [-0.001, 0.026, -7.456], [3.191, 0.002, -7.434], [0.0, 0.002, -5.515], [4.786, 2.762, -5.515], [0.001, 5.523, -5.504], [1.594, 2.76, -5.515], [1.598, 4.601, -4.863], [3.191, 1.845, -4.863], [-1.596, 4.602, -4.863], [0.002, 1.842, -4.861], [1.594, 4.602, -2.917], [3.188, 1.841, -2.917], [-1.594, 4.602, -2.917], [0.0, 1.841, -2.917], [0.0, 0.0, -2.277], [4.783, 2.761, -2.277], [0.0, 5.522, -2.277], [1.594, 2.761, -2.277], [0.0, 0.0, -0.32], [4.783, 2.761, -0.32], [0.0, 5.522, -0.32], [1.594, 2.761, -0.32], [1.594, 4.602, 0.32], [3.188, 1.841, 0.32], [-1.594, 4.602, 0.32], [0.0, 1.841, 0.32], [1.594, 4.602, 2.277], [3.188, 1.841, 2.277], [-1.594, 4.602, 2.277], [0.0, 1.841, 2.277], [0.0, 0.0, 2.917], [4.783, 2.761, 2.917], [0.0, 5.522, 2.917], [1.594, 2.761, 2.917], [0.01, 0.001, 4.896], [4.785, 2.736, 4.876], [-0.012, 5.52, 4.895], [1.586, 2.785, 4.882], [1.598, 4.623, 5.504], [3.171, 1.854, 5.479], [-1.597, 4.565, 5.484], [0.013, 1.847, 5.511], [-0.064, 5.548, 8.002], [-3.102, 5.522, 8.062], [3.132, 1.862, 7.43], [0.044, 1.84, 7.485], [1.607, 4.665, 7.524], [-1.596, 4.486, 7.464], [1.596, 2.813, 8.149], [4.766, 2.621, 8.149], [1.443, 5.264, 10.359], [-1.13, 5.144, 10.389], [4.678, 2.026, 10.042], [1.578, 3.128, 10.088], [-2.921, 5.458, 10.096], [0.157, 2.021, 10.988], [3.38, 3.099, 11.134], [2.1, 1.356, 12.986], [-1.092, 3.199, 13.177], [2.07, 5.048, 13.054], [-2.171, 5.085, 14.704], [4.179, 1.341, 14.734], [1.044, 3.191, 14.727], [3.155, 3.221, 16.373], [-0.054, 5.032, 16.376], [-0.05, 1.362, 16.381], [2.088, 1.375, 18.035], [-1.107, 3.194, 18.051], [2.071, 5.046, 18.044], [-2.17, 5.051, 19.69], [4.202, 1.362, 19.698], [1.019, 3.205, 19.704], [3.16, 3.212, 21.337], [-0.057, 5.053, 21.342], [-0.049, 1.355, 21.339]]}, "structure_relaxed_in_r2scan": {"lattice_angstrom": [[6.377, 0.0, 0.0], [-3.188, 5.523, 0.0], [-2.19, -0.468, 37.112]], "species": ["Se", "Se", "Se", "Sc", "Sc", "N", "N", "N", "N", "Sc", "Ga", "Ga", "Ga", "N", "N", "N", "N", "Ga", "Ga", "Ga", "Ga", "N", "N", "N", "N", "Ga", "Ga", "Ga", "Ga", "N", "N", "N", "N", "Ga", "Ga", "Ga", "Ga", "N", "N", "N", "N", "Ga", "Ga", "Ga", "Ga", "N", "N", "N", "N", "Ga", "Ga", "Ga", "Ga", "N", "N", "N", "N", "Ga", "Ga", "Ga", "Ga", "Ga", "Ga", "N", "N", "N", "N", "Ga", "Ga", "Sc", "Ga", "N", "N", "N", "Sc", "Sc", "Se", "Se", "Se", "Sc", "Sc", "Sc", "Se", "Se", "Se", "Sc", "Sc", "Sc", "Se", "Se", "Se", "Sc", "Sc", "Sc"], "cartesian_positions_angstrom": [[4.248, 1.865, -14.098], [-2.189, 5.501, -14.108], [1.064, 3.629, -14.109], [3.167, -0.017, -12.754], [3.189, 3.679, -12.138], [3.162, 5.363, -10.83], [4.65, 2.864, -10.835], [1.741, 2.824, -10.83], [3.186, 0.001, -10.675], [-0.004, 1.842, -10.36], [-1.597, 4.619, -10.008], [1.578, 4.597, -10.008], [3.199, 1.834, -10.01], [-0.0, 1.841, -8.165], [1.59, 4.598, -8.077], [-1.597, 4.607, -8.078], [3.194, 1.841, -8.079], [1.575, 2.746, -7.466], [-1.571, 2.752, -7.465], [-0.005, 0.024, -7.465], [3.188, 0.0, -7.44], [-0.004, 0.004, -5.51], [4.783, 2.763, -5.51], [-0.003, 5.524, -5.498], [1.59, 2.76, -5.51], [1.593, 4.601, -4.869], [3.186, 1.846, -4.869], [-1.6, 4.603, -4.869], [-0.003, 1.842, -4.866], [1.594, 4.602, -2.917], [3.188, 1.841, -2.917], [-1.594, 4.602, -2.917], [0.0, 1.841, -2.917], [0.0, 0.0, -2.277], [4.783, 2.761, -2.277], [0.0, 5.522, -2.277], [1.594, 2.761, -2.277], [0.0, 0.0, -0.32], [4.783, 2.761, -0.32], [0.0, 5.522, -0.32], [1.594, 2.761, -0.32], [1.594, 4.602, 0.32], [3.188, 1.841, 0.32], [-1.594, 4.602, 0.32], [0.0, 1.841, 0.32], [1.594, 4.602, 2.277], [3.188, 1.841, 2.277], [-1.594, 4.602, 2.277], [0.0, 1.841, 2.277], [0.0, 0.0, 2.917], [4.783, 2.761, 2.917], [0.0, 5.522, 2.917], [1.594, 2.761, 2.917], [0.012, 0.004, 4.875], [4.788, 2.736, 4.86], [-0.008, 5.522, 4.874], [1.589, 2.79, 4.869], [1.598, 4.632, 5.524], [3.172, 1.85, 5.495], [-1.594, 4.566, 5.496], [0.017, 1.846, 5.52], [-0.083, 5.545, 8.095], [-3.08, 5.517, 8.082], [3.141, 1.854, 7.423], [0.053, 1.839, 7.48], [1.616, 4.679, 7.502], [-1.591, 4.484, 7.441], [1.614, 2.826, 8.143], [4.77, 2.625, 8.147], [1.478, 5.313, 10.328], [-1.066, 5.162, 10.477], [4.706, 2.101, 10.046], [1.598, 3.141, 10.066], [-2.88, 5.46, 10.1], [0.177, 2.086, 10.997], [3.389, 3.165, 11.131], [2.062, 1.348, 13.006], [-1.137, 3.179, 13.214], [1.995, 5.059, 13.05], [-2.241, 5.064, 14.7], [4.119, 1.339, 14.736], [1.007, 3.19, 14.724], [3.104, 3.219, 16.365], [-0.125, 5.016, 16.388], [-0.089, 1.341, 16.383], [2.1, 1.428, 18.03], [-1.176, 3.135, 18.029], [1.998, 5.042, 18.021], [-2.205, 5.047, 19.676], [4.17, 1.357, 19.702], [0.968, 3.212, 19.688], [3.084, 3.154, 21.36], [-0.068, 5.067, 21.362], [-0.096, 1.36, 21.354]]}}], "notes_on_the_results": {"notes": ["in cell 2 the two interfaces together hold much more N than the semiconductor's formula gives, as the search could add and remove atoms; a real contact with less N to draw on could have another barrier", "the relaxation of cell 1 stopped before it had settled, so those values aren't a fully relaxed interface's", "a negative interface energy may mean that the two crystals gain by reacting, or may come from where a free chemical potential was put in its range. The barrier is that of the arrangements found, and another search could give a different one", "the search could add or remove atoms at the chemical potentials given, as if from a reservoir, and the interface energy includes what that gained; had the two crystals been their only source, with pure elements left over, the same cells would give 0.97 J/m², or less if those elements reacted in turn"]}, "run_times": ["structure search with the learned potential PET-MAD, 2 runs (94 to 124 atoms): 515 to 697 s each on 16 vCPUs (AMD EPYC).", "r²SCAN relaxation in our DFT code, 2 runs (94 to 124 atoms): 90 to 684 s each on 16 vCPUs (AMD EPYC).", "r²SCAN single point in our DFT code (124 atoms): 1,071 s on 16 vCPUs (AMD EPYC).", "r²SCAN single point in our DFT code (94 atoms): 150 s on 16 vCPUs (AMD EPYC)."]}